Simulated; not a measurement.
{"formula": "Ta3W", "space_group": "Fm-3m", "property": "core-level shift in X-ray photoemission", "of": {"line": "W 4f", "reference": "tungsten, in space group 229"}, "method": {"name": "r²SCAN without spin–orbit coupling, with a core electron lifted to the Fermi level on one atom in a supercell of 32 atoms, and the valence electrons relaxed (ΔSCF). Our own script subtracts the reference crystal's result", "program": "VASP 6.6.1", "known_error": "In our tests on 43 lines of metals it missed the measured shifts by 0.3 eV on average, and Pd's and Pt's in intermetallics were about 0.6 too high."}, "notes": ["A positive shift is a higher binding energy than the reference's. The initial-state part is from the level's depth in the ground state, and the screening part is positive where the hole is screened less well than in the reference. Satellites, vibrations and surfaces are left out.", "The level's depth is from the crystal's own cell, and the screening part from two runs of the supercell with the same settings, with the hole and without. There the hole's atom is a species of its own, and the others may have softer PAW files.", "The reference was calculated at its measured structure."], "caution": "The crystal's structure or ground state is in some doubt; see the notes after the results.", "structure": {"cell": {"a": 6.526}, "sites": [["Ta", "4a", 0, 0, 0], ["Ta", "8c", 0.25, 0.25, 0.25], ["W", "4b", 0.5, 0.5, 0.5]], "relaxed_in": "r²SCAN", "starting_structure": "an ordered model of a disordered alloy, made by putting other elements into a structure from the Materials Project or the Crystallography Open Database and relaxing it with the learned potential PET-OMat"}, "values": {"binding_energy_from_the_fermi_level_eV": 30.4, "binding_energy_shift_eV": -1.0, "initial_state_part_eV": -0.87, "screening_part_eV": -0.13, "counted_from": "the Fermi level", "reference_counted_from": "the Fermi level"}, "ground_state": {"method": "r²SCAN", "program": "our DFT code", "energy_above_hull_meV_per_atom": 24, "magnetic_order": "none"}, "notes_on_the_results": {"notes": ["The remaining notes are on the crystal's structure and ground state.", "The crystal lies 24 meV per atom above another structure of this formula, one from Alexandria in space group Immm."]}, "run_times": {"this_property": ["VASP, r²SCAN ground state with its core levels, 2 runs: 26 s (1 atom, 24×24×24 k-mesh) and 36 s (4 atoms, 15×15×15 k-mesh) on 16 vCPUs (AMD EPYC).", "VASP, r²SCAN ΔSCF core-level binding energy from a ground state and a core-hole run, 2 runs (4×4×4 k-mesh): 3.6 min (32 atoms) and 5.2 min (27 atoms) on 16 vCPUs.", "Together these used 2.6 vCPU-hours.", "Its runs, timed or not, include those on its reference."]}}